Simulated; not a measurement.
{"reaction": "TiF4(SMe2) → TiF4 + Me2S", "what": "Loss of SMe2 from (dimethyl sulfide)tetrafluorotitanium as a neutral molecule, in the gas", "ligands": {"SMe2": "dimethyl sulfide"}, "about": "Each species is calculated as one uncharged molecule in vacuum, in its lowest form found, whatever its form in a real solid, liquid or vapour. Molecules are chosen to fill series, and some have never been made.", "series": ["Loss of SMe2 from MF4(SMe2) as a neutral molecule, in the gas", "Loss of L from TiF4L as a neutral molecule, in the gas", "Loss of SMe2 from Ti(SMe2)Z4 as a neutral molecule, in the gas"], "method": {"program": "The DFT code, in Gaussian basis sets, with all electrons and scalar relativity (X2C).", "structures": "Shapes, conformers and spins were searched with the learned potential OrbMol-v2. The lowest few of each spin were then relaxed in PBE0-D3(BJ), which also gave the harmonic vibrations. That used x2c-TZVPPall on C and H, and the energies' basis on other atoms.", "energies": "Single points on those structures, each with a search for lower electronic states, in x2c-TZVPPall (quadruple zeta from K on) with added diffuse functions, and with no counterpoise correction. Open shells are unrestricted, and so is a singlet where that lowers it. Each species has the spin that is lowest in ωB97M-V, which is the main method. ωB97M(2) is a double hybrid.", "CCSD(T)": "On restricted Hartree–Fock orbitals, in x2c-TZVPPall, plus MP2's change on going to x2c-QZVPPall with added diffuse functions. Hf to Hg instead have cc-pwCVTZ-PP and cc-pwCVQZ-PP, with core potentials. The valence is correlated, with any shells just under it, and the rest is frozen. It isn't extrapolated to a complete basis.", "thermal_terms": "An ideal gas at 1 bar, of rigid rotors with PBE0-D3(BJ)'s unscaled harmonic vibrations. The entropy of modes under about 100 cm⁻¹ is damped by Grimme's formula. Only one conformer counts, so entropies and free energies of floppy molecules are rough. All the methods share these terms, and the spin–orbit shift.", "charges_and_bond_orders": "Intrinsic charges and spin populations come from the DFT code's own form of intrinsic atomic orbitals, and bond orders are Wiberg–Mayer indices in similar orbitals.", "spin_orbit_coupling": "Only degenerate radicals' first-order lowering is counted, from their PBE0 orbitals, or for a free atom from the DFT code's built-in PBE atom."}, "check_against_measurements": "This reaction counts as unchecked, as the check had too few cases like it. On 25 measured binding enthalpies of neutral ligands (mostly CO on transition metals, and amines and ethers on group 13), ωB97M-V is off by a mean of 13 kJ/mol (12%), and misses the marks that were set beforehand.", "check_of_the_search": "Of 139 random reactions that were searched again, with 2.5 times the effort and other random starts, 0 of 263 species and 2 of 32 saddles came out over 4 kJ/mol lower. The largest fall in a barrier was 41 kJ/mol (13%). The reaction enthalpies moved by a mean of 0.1 kJ/mol (0.04%). That leaves out 1 whose repeat hadn't ended.", "products_less_reactants": {"enthalpy_at_298_K_kJ_per_mol": {"ωB97M-V": 49.5, "PBE0-D3(BJ)": 51.4, "r²SCAN-D4": 54.6, "ωB97M(2)": 51.8, "CCSD(T)": 54.4}, "agreement": "The 5 values agree on its sign. They span 5 kJ/mol, or 10% of ωB97M-V's.", "its_parts_kJ_per_mol": {"ωB97M-V electronic energy": 55.2, "spin–orbit shift": 0.0, "PBE0-D3(BJ) zero-point energy": -4.8, "heating to 298 K": -0.9}, "PBE0-D3(BJ)_entropy_at_298_K_J_per_mol_K": 142, "ωB97M-V_Gibbs_energy_at_1_bar_kJ_per_mol": {"298 K": 7, "500 K": -24, "700 K": -54}, "D3(BJ)_dispersion's_part_of_PBE0's_value_kJ_per_mol": 13.7}, "the_broken_bond_in_PBE0-D3(BJ)": {"ligand": "SMe2", "distances_Å": {"Ti–S": 2.72}, "bond_order": 0.29, "relaxed_force_constant_N_per_m": 44, "ligand's_intrinsic_charge_e": 0.19, "ligand's_Bader_charge_e": 0.12, "electronic_energy_to_part_the_unrelaxed_fragments_kJ_per_mol": 86, "their_relaxation_afterwards_kJ_per_mol": {"the rest": -28, "the ligand": -1}}, "ceilings_on_the_rate": {"method": "A rough ceiling, as no path was searched: the equilibrium constant, times the rate at which the two products would rejoin if every collision of hard spheres 5 Å across did so, and at most kT/h. A barrier to rejoining, a change of spin or the need to line up makes the real rate lower, perhaps by powers of ten. It's the forward rate alone, in the high-pressure limit, so a small molecule at a reactor's pressure can be far slower, and a surface far faster. The rates aren't checked against measurements, and an error of 10 kJ/mol changes one 8-fold at 300 °C. The methods share their entropies, whose error can be tenfold too, and isn't in the spread.", "200 °C": {"log10_of_the_rate_per_s": {"ωB97M-V": 11.9, "PBE0-D3(BJ)": 11.7, "r²SCAN-D4": 11.4, "ωB97M(2)": 11.7, "CCSD(T)": 11.4}, "spread_across_methods_in_powers_of_ten": 0.6, "in_ωB97M-V": {"set_by": "the products' parting", "ΔH_kJ_per_mol": 47, "log10_of_the_prefactor_of_exp(−ΔH/RT)_per_s": 17.1}}, "300 °C": {"log10_of_the_rate_per_s": {"ωB97M-V": 12.9, "PBE0-D3(BJ)": 12.7, "r²SCAN-D4": 12.4, "ωB97M(2)": 12.7, "CCSD(T)": 12.5}, "spread_across_methods_in_powers_of_ten": 0.5, "in_ωB97M-V": {"set_by": "the products' parting", "ΔH_kJ_per_mol": 45, "log10_of_the_prefactor_of_exp(−ΔH/RT)_per_s": 17.0}}, "400 °C": "In every method it's at the cap that kT/h sets, 10^13.1 per s, so the energies don't limit it."}, "species": [{"species": "TiF4(SMe2)", "name": "(dimethyl sulfide)tetrafluorotitanium", "formula": "C2H6F4STi", "spin": "singlet", "starts_relaxed": {"by the learned potential": 40, "by DFT, until clearly higher": 1}, "in_PBE0-D3(BJ)": {"bonds_to_the_centre": [{"ligand": "F", "count": 3, "distances_Å": {"Ti–F": 1.756}, "bond_order": 0.87, "relaxed_force_constant_N_per_m": 425, "ligand's_intrinsic_charge_e": -0.46}, {"ligand": "F", "count": 1, "distances_Å": {"Ti–F": 1.766}, "bond_order": 0.83, "relaxed_force_constant_N_per_m": 395, "ligand's_intrinsic_charge_e": -0.49}, {"ligand": "SMe2", "count": 1, "distances_Å": {"Ti–S": 2.72}, "bond_order": 0.29, "relaxed_force_constant_N_per_m": 44, "ligand's_intrinsic_charge_e": 0.19}], "angles_degrees": {"F–Ti–F": [99, 100, 116, 120], "F–Ti–S": [80, 82, 179]}, "centre's_charge_e": {"intrinsic": 1.72, "Bader": 2.46}, "dipole_moment_D": 4.8, "highest_filled_level_eV": -7.83, "orbital_gap_eV": 5.43, "zero_point_energy_kJ_per_mol": 228.6, "entropy_at_298_K_J_per_mol_K": 447, "strongest_harmonic_infrared_bands_[cm⁻¹,km/mol]": [[261, 60], [735, 388], [761, 362], [775, 77], [1467, 30]], "atoms_Å": "Ti 0.000 0.000 0.000; F 0.577 -1.530 0.642; F -0.120 0.920 1.503; F -1.525 -0.532 -0.706; F 1.353 0.409 -1.053; C 0.265 3.522 -0.349; S -0.895 2.345 -1.049; C -2.343 2.664 -0.039; H 1.223 3.351 -0.838; H -0.067 4.539 -0.552; H 0.367 3.359 0.723; H -2.724 3.664 -0.237; H -2.099 2.548 1.017; H -3.094 1.928 -0.323"}}, {"species": "TiF4", "name": "titanium tetrafluoride", "formula": "F4Ti", "spin": "singlet", "starts_relaxed": {"by the learned potential": 16, "by DFT, until clearly higher": 3}, "in_PBE0-D3(BJ)": {"bonds_to_the_centre": [{"ligand": "F", "count": 4, "distances_Å": {"Ti–F": 1.741}, "bond_order": 0.9, "relaxed_force_constant_N_per_m": 475, "ligand's_intrinsic_charge_e": -0.45}], "angles_degrees": {"F–Ti–F": [109]}, "centre's_charge_e": {"intrinsic": 1.79, "Bader": 2.48}, "dipole_moment_D": 0.0, "highest_filled_level_eV": -12.5, "orbital_gap_eV": 9.49, "zero_point_energy_kJ_per_mol": 25.0, "entropy_at_298_K_J_per_mol_K": 307, "strongest_harmonic_infrared_bands_[cm⁻¹,km/mol]": [[219, 54], [805, 778]], "atoms_Å": "Ti 0.000 0.000 0.000; F 1.258 -0.965 -0.717; F 0.548 1.645 0.156; F -0.392 -0.633 1.573; F -1.415 -0.046 -1.013"}}, {"species": "Me2S", "name": "dimethyl sulfide", "formula": "C2H6S", "smiles": "CSC", "spin": "singlet"}], "run_times": ["search over shapes, conformers and spins, with the learned potential OrbMol-v2, 3 runs (5 to 14 atoms): 14 to 111 s each on 4 vCPUs (AMD EPYC).", "PBE0-D3(BJ) relaxations and vibrations, in the DFT code (14 atoms): 119 s on 8 vCPUs (AMD EPYC).", "single points in four functionals, with PBE0's charges and bond orders, in the DFT code (14 atoms): 78 s on 8 vCPUs (AMD EPYC).", "PBE0-D3(BJ) relaxations and vibrations, in the DFT code, 2 runs (5 to 9 atoms): 12 to 115 s each on 4 vCPUs (AMD EPYC).", "single points in four functionals, with PBE0's charges and bond orders, in the DFT code, 2 runs (5 to 9 atoms): 29 to 32 s each on 4 vCPUs (AMD EPYC).", "CCSD(T) in a triple-zeta basis, and MP2 in a quadruple-zeta one, in the DFT code (14 atoms): 366 s on 16 vCPUs (AMD EPYC).", "CCSD(T) in a triple-zeta basis, and MP2 in a quadruple-zeta one, in the DFT code, 2 runs (5 to 9 atoms): 10 to 19 s each on 8 vCPUs (AMD EPYC).", "PBE0-D3(BJ) single points of the two unrelaxed fragments, in the DFT code (5 atoms): 7 s on 4 vCPUs (AMD EPYC)."]}